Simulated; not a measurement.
{"formula": "CuI", "space_group": "P-3m1", "property": "lattice thermal conductivity", "of": {"temperature_K": 300}, "method": {"name": "the phonons' Boltzmann equation with three-phonon, four-phonon and isotope scattering, and wave-like tunnelling between branches, on forces from r²SCAN+rVV10", "program": "The DFT code, phono3py 4.13 and FourPhonon 1.3, with our own scripts for the force constants", "known_error": "In our tests near 300 K, some in PBEsol, crystals that were too anharmonic for this method or had imaginary modes came out at 0.3 to 4 times the measured value."}, "notes": ["Wavevectors q are in the reciprocal axes of the conventional cell.", "The values leave out spin–orbit coupling.", "The remaining notes are on the crystal's structure and ground state.", "r²SCAN binds monovalent Cu in halides too weakly against divalent Cu and the metal, by 0.3 to 0.5 eV for each Cu atom in our tests against measurement. So it makes the real CuCl, CuBr and CuI unstable, and halides with less Cu too stable.", "r²SCAN+rVV10 puts Cu's and Ag's filled d levels too high, so such a compound's gap is typically 1 to 2 eV too narrow, and can close.", "With spin–orbit coupling a gap in r²SCAN+rVV10 is usually too narrow, so it needn't be nearer the real one than the gap without."], "caution": "Some of these results are doubtful; see the notes after them.", "structure": {"cell": {"a": 4.095, "c": 7.211}, "sites": [["Cu", "2d", "1/3", "2/3", 0.0927], ["I", "2d", "1/3", "2/3", 0.7356]], "relaxed_in": "r²SCAN+rVV10", "starting_structure": "a calculated one from the Open Quantum Materials Database"}, "values": {"conductivity_W_per_m_K": null}, "ground_state": {"method": "r²SCAN+rVV10", "program": "dft", "energy_above_hull_meV_per_atom": 13, "magnetic_order": "none"}, "notes_on_the_results": {"notes": ["The conductivity isn't settled, since in displacements as large as thermal motion's at 300 K the cubic forces are 30.0% of the harmonic ones, and we trust force constants of the lattice at rest only up to 30%. The fitted force constants give no imaginary phonon.", "Its phonons' widths are on average 29.2% of their frequencies, counting none as over 100%, where we trust this perturbation theory only up to 8%. Without four-phonon scattering, whose calculated rates are unsure once they are so high, the mean width would be 16.0%. Much of the heat would pass by tunnelling between modes, which this method overestimates in a crystal of weakly bound layers, chains or molecules. The solution itself came to 0.48 W/(m K), as a mean over directions. That and the figures below may be far off, and count as no values. In our tests, crystals that were too anharmonic mostly came out at 0.4 to 0.9 times their measured conductivities, but CuI at 4 times. The force constants were fitted to the forces in 108 randomly displaced supercells, with Born charges found by perturbation theory with r²SCAN.", "By direction, the solution came to 0.57 W/(m K) in the plane of a and b, and 0.32 along c. The lowest isn't settled, since much of it is tunnelling between modes, which this method overestimates across weakly bound layers or chains.", "The heat capacity is 1.55 MJ/(m³ K). In displacements as large as classical thermal motion's, the cubic forces are 30% of the harmonic ones. The strongest bonds set that figure, which says little of a loosely held atom. Over all the modes, most of which carry little heat, the phonons' widths are on average 29.2% of their frequencies, and would be 16.0% without four-phonon scattering. Four-phonon collisions make 40% of the scattering of those that carry the heat.", "Half of the heat is carried by phonons below 19 cm⁻¹, and nine tenths below 49, in a spectrum that reaches 177 and whose widest gap runs from 135 to 154. Half is carried by free paths of over 17 nm, in modes that hold 0.40% of the heat capacity. Half is carried by phonons that are faster than 1.5 km/s, and half by those that live longer than 11 ps. These medians follow whichever modes still carry the heat, so more scattering can raise them.", "By frequency, in steps of 10 cm⁻¹ from zero, the shares of the heat are 15, 36, 22, 9, 8, 3, 1, 0, 0 and 2%, with 4% above 100. By branch, counted from the lowest at each wavevector, the first 6 carry 22, 46, 20, 4, 2 and 1%, and the other 6 together 5%.", "These are the 8 modes with the largest shares of the heat on this mesh of 3,971 wavevectors, each with its number of equivalent wavevectors, its frequency, speed and lifetime, and their joint share: branch 3 at q = (1/19, 0, 0), ×6, 15 cm⁻¹, 3.1 km/s, 18 ps, 5.3%; branch 2 at q = (1/19, 0, 0), ×6, 8 cm⁻¹, 1.6 km/s, 65 ps, 5.2%; branch 1 at q = (1/19, 0, 1/11), ×6, 9 cm⁻¹, 1.5 km/s, 71 ps, 4.1%; branch 3 at q = (0, 1/19, 1/11), ×6, 16 cm⁻¹, 2.9 km/s, 19 ps, 4.0%; branch 2 at q = (1/19, 1/19, 1/11), ×12, 15 cm⁻¹, 1.6 km/s, 30 ps, 3.3%; branch 2 at q = (1/19, 1/19, 0), ×6, 14 cm⁻¹, 1.7 km/s, 49 ps, 3.0%; branch 3 at q = (0, 0, 1/11), ×2, 10 cm⁻¹, 2.3 km/s, 54 ps, 2.6%; branch 3 at q = (1/19, 0, 1/11), ×6, 17 cm⁻¹, 2.9 km/s, 12 ps, 2.5%. The modes nearest Γ also stand for the longer waves that the mesh misses, so their shares, and those of the lowest frequencies, depend on the mesh. The four-phonon rates are sampled at random, so the lifetime and share of a mode that is scattered mostly that way can be far off.", "It would be 75% higher without four-phonon scattering, the same with one isotope of each element, and 1% lower by relaxation times, which treat every collision as resisting the flow. Tunnelling between modes gives 24% of it, or 0.12 W/(m K), which is left out of the shares of the heat above. Our own correction for the longest sound waves, which phono3py's mesh samples poorly, gives 10% of the conductivity. In grains of 100 nm, whose walls scatter every phonon, it is 0.40 W/(m K), or 83% as much. That includes 0.12 W/(m K) of tunnelling, which was calculated again with the walls' scattering added to the modes' widths. Of the heat in those grains, tunnelling aside, half is carried below 22 cm⁻¹ and nine tenths below 54, and the lowest three branches carry 85%. Tunnelling isn't calculated again for the mean values without four-phonon scattering and with one isotope of each element, but is held at 0.12 W/(m K).", "By the fitted force constants, the lowest optical mode at Γ is 32 cm⁻¹, moving the atoms mostly perpendicular to c, with 68% of its kinetic energy on I and 32% on Cu; and the lowest mode of the waves that double the cell, at A, is 17 cm⁻¹, moving the atoms mostly perpendicular to c, with 65% of its kinetic energy on I and 35% on Cu. Under 40 cm⁻¹ the fit can be off by tens of cm⁻¹, and can hide a weak instability. A mode can be low because its atoms are heavy, so these shares needn't show which atom is held most loosely.", "At 300 K its phonons are strongly damped. Heat then also shifts their frequencies, which is left out, and can change the value by a third or more.", "A separate calculation of its harmonic spectrum, by frozen waves, found no imaginary mode at its own wavevectors."]}, "run_times": {"this_property": ["Drawing of randomly displaced supercells: 1 s on 4 vCPUs (Intel Xeon).", "r²SCAN+rVV10 single point, 90 runs: from 8 s (16 atoms, 2×2×2 k-mesh) to 26 s (28 atoms, 2×2×2 k-mesh) on 4 vCPUs (AMD EPYC), summing to 22 min.", "r²SCAN+rVV10 single point, 22 runs (32 atoms): from 6 s (2×2×2 k-mesh) to 14 s (12 k-points) on 16 vCPUs (AMD EPYC), summing to 3.5 min.", "r²SCAN DFPT permittivity and Born charges with their ground state (4 atoms, 196 k-points, further k-points of its own for the field's response): 31 s on 4 vCPUs (AMD EPYC).", "phono3py and FourPhonon, phonon Boltzmann transport with three-phonon scattering and randomly sampled four-phonon processes, after a fit of force constants to given forces (4 atoms, 3,971 three-phonon q-points): 6.7 min on 16 vCPUs (Intel Xeon).", "Together these used 4.3 vCPU-hours."]}}